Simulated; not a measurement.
{"formula": "BiGaSbO6", "space_group": "P-31c", "property": "orbital make-up of the electronic states", "method": {"name": "r²SCAN, with Löwdin's projections of the states", "program": "our DFT code", "known_error": "In our tests on 61 crystals, our DFT code and VASP agreed within 0.05 eV on a centre and 1 point on a share nine times in ten, but another choice of orbitals often changes a share by 10 to 60% of itself, and typically moves a centre by 0.1 eV, or by 0.3 for an early metal's d and 0.7 for a metal's p."}, "notes": ["Our DFT code projects the states on free atoms' orbitals, made orthogonal by Löwdin's method, and our own script averages over energy, so counts and shares are approximate.", "A shell's centre is the mean energy of the middle 80% of its filled states, over all its element's atoms, and its marks are the means around their 10% and 90% points. Its count includes its share of the bonds, so a formally empty shell has one too.", "What a shell has below the lowest energy that is counted, as in the 2s bands of N, O and F, is left out, so its count can be short.", "Densities of states are of both spins, and are converged to about 5%, except beside narrow peaks and in dips. Those at the Fermi level are averaged over about 0.1 eV, so beside a steep edge they take in its tail.", "The rest of the states lies in shells that aren't named, such as most elements' outer s, or in no orbital, as between the atoms.", "These states are calculated without spin–orbit coupling, which would split Bi 6p and Sb 5p.", "The remaining notes are on the crystal's structure and ground state.", "By the formula's charges, its Bi or Sb has a partly filled s shell, so in the real crystal those ions may split into two valences and open a gap. In our tests BaBiO₃, SrBiO₃ and BiO₂ were metals with one Bi site, but had gaps in lower forms with two."], "values": {"filled_shells": {"Bi 6s": {"electrons_per_atom": 1.5, "centre_eV": -8.83, "lower_mark_eV": -10.5, "upper_mark_eV": -1.0}, "Bi 6p": {"electrons_per_atom": 1.2, "centre_eV": -4.67, "lower_mark_eV": -6.8, "upper_mark_eV": -2.8}, "Ga 4s": {"electrons_per_atom": 0.5, "centre_eV": -6.44, "lower_mark_eV": -8.3, "upper_mark_eV": -4.8}, "Ga 4p": {"electrons_per_atom": 0.7, "centre_eV": -4.34, "lower_mark_eV": -5.8, "upper_mark_eV": -2.7}, "Sb 5s": {"electrons_per_atom": 0.7, "centre_eV": -8.45, "lower_mark_eV": -9.7, "upper_mark_eV": -6.5}, "Sb 5p": {"electrons_per_atom": 1.0, "centre_eV": -5.09, "lower_mark_eV": -6.1, "upper_mark_eV": -3.3}, "O 2p": {"electrons_per_atom": 5.0, "centre_eV": -3.14, "lower_mark_eV": -6.5, "upper_mark_eV": -1.3}}, "states_at_the_fermi_level_per_eV_per_atom": 0.23, "mean_states_per_eV_per_atom_in_ranges_from_the_fermi_level": {"−1.5 to 0 eV": 0.37, "−0.3 to 0 eV": 0.21, "0 to 0.3 eV": 0.25, "0 to 1.5 eV": 0.074}, "shares_at_the_fermi_level_percent": {"O 2p": 69, "Bi 6s": 23, "Sb 5p": 1, "Ga 4p": 1, "Bi 6p": 1, "the rest": 5}, "states_at_the_fermi_level_per_eV_per_atom_of_its_element": {"Bi 6s": 0.47, "Bi 6p": 0.015, "Ga 4s": 0.006, "Ga 4p": 0.02, "Sb 5s": 0.008, "Sb 5p": 0.021, "O 2p": 0.24}}, "structure": {"cell": {"a": 5.19, "c": 9.471}, "sites": [["Bi", "2b", 0, 0, 0], ["Ga", "2c", "1/3", "2/3", 0.25], ["Sb", "2d", "2/3", "1/3", 0.25], ["O", "12i", 0.0011, 0.3595, 0.1373]], "relaxed_in": "r²SCAN", "starting_structure": "a calculated one from the Alexandria database"}, "ground_state": {"method": "r²SCAN", "program": "our DFT code", "energy_above_hull_meV_per_atom": 72, "magnetic_order": "none"}, "notes_on_the_results": {"notes": ["Energies are from the Fermi level, and states are counted down to −12 eV, or −17 for Bi 6s, Ga 4s and Sb 5s. A shell may have gaps between its marks, so its centre is a mean and needn't be a level. Weight in a distant band can pull a mark far out, and the centre too.", "Within 1.5 eV of the Fermi level the density of states, per eV and atom and averaged over about 0.1 eV, is highest (1.24) at −1.20 eV. It stays above half of that from −2.63 to −1.07 eV, which reaches beyond those 1.5 eV. Within 1.5 eV of the Fermi level it is lowest (0.000) at the upper end of that range."]}, "run_times": {"this_property": ["Our DFT code, r²SCAN single point with density of states (18 atoms, 256 k-points, 1,575-point k-mesh for the density of states): 37 s on 16 vCPUs (AMD EPYC)."]}}